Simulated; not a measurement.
{"formula": "Ba4Nb2TcO12", "space_group": "R3m", "property": "Bader charges", "method": {"name": "r²SCAN, with Bader's analysis of the density", "program": "our DFT code", "known_error": "In our tests on over 100 crystals, our DFT code's and VASP's mean charges of an element differed by 0.01 e in the median, and by about 0.3 e at most, in perchlorates, where our DFT code's match a calculation with all the electrons."}, "notes": ["Sites are numbered by element in the order of the structure's list, and are given only where an element's atoms differ by 0.05 e or more.", "A Bader charge is not an oxidation state: in a salt it's usually smaller, and in an alloy it also counts how the atoms share the space.", "Our own script averages the atoms' charges, and gives any maximum of the density on a bond between two like atoms of a non-metal or metalloid to those atoms.", "The remaining notes are on the crystal's structure and ground state.", "r²SCAN can choose the wrong magnetic order, or give one to a crystal that really has none."], "caution": "The crystal's structure or ground state is in some doubt; see the notes after the results.", "structure": {"cell": {"a": 5.786, "c": 27.95}, "sites": [["Ba", "3a", 0, 0, 0], ["Ba", "3a", 0, 0, 0.1548], ["Ba", "3a", 0, 0, 0.4217], ["Ba", "3a", 0, 0, 0.5803], ["Nb", "3a", 0, 0, 0.2893], ["Nb", "3a", 0, 0, 0.7134], ["Tc", "3a", 0, 0, 0.8683], ["O", "9b", 0.1632, 0.8368, 0.3284], ["O", "9b", 0.1638, 0.8362, 0.7438], ["O", "9b", 0.1672, 0.8328, 0.9137], ["O", "9b", 0.1761, 0.8239, 0.5039]], "relaxed_in": "r²SCAN", "starting_structure": "a calculated one from the Open Quantum Materials Database"}, "values": {"mean_charges_e": {"Ba": 1.62, "Nb": 2.78, "Tc": 2.49, "O": -1.21}, "charges_of_unlike_sites_e": {"Nb1": 2.82, "Nb2": 2.75, "O1": -1.32, "O2": -1.23, "O3": -1.28, "O4": -1.02}, "mean_basin_volumes_Å3": {"Ba": 21.6, "Nb": 9.1, "Tc": 9.3, "O": 13.0}}, "ground_state": {"method": "r²SCAN", "program": "our DFT code", "energy_above_hull_meV_per_atom": 7, "magnetic_order": "ferromagnetic", "kind_of_order_is_decided_in_this_method": false}, "notes_on_the_results": {"notes": ["The remaining notes are on the crystal's structure and ground state.", "The magnetic order is undecided, since the lowest states are too close to rank with confidence.", "Without a U, the gap in r²SCAN of a compound with moments on an open d shell can be several times too narrow."]}, "run_times": {"this_property": ["Our DFT code, r²SCAN single point with Bader charges (19 atoms, 196 k-points, spin-polarised): 70 s on 16 vCPUs (Intel Xeon)."]}}